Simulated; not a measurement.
{"property": "core-level binding energies and their shifts (XPS)", "surface": "amorphous HfO₂ with 6.7 OH per nm²", "species": "SiH3(NiPr2) ((diisopropylamino)silane), adsorbed whole. 1 of its H is bonded to 1 Hf of the surface.", "structure_from": "r²SCAN+rVV10 in our DFT code relaxed it, after a search with a learned potential. It's the lowest structure found in which the adsorbate stays whole, and its reactions, which may lead lower, weren't searched for. In that functional it lies at -1.02 eV from the clean slab and the free adsorbate.", "series": ["Core levels after adsorption of the monoaminosilanes on amorphous HfO₂ with 6.7 OH per nm², changing the amino group", "Core levels after adsorption of SiH3(NiPr2) on hydroxylated amorphous oxides, changing the oxide", "Core levels after adsorption of SiH3(NiPr2) on hydroxylated HfO₂, changing its form and face"], "slab": "The slab was cut from a glass that the learned potential PET-MAD-S 1.6 quenched from the melt, and that r²SCAN+rVV10 relaxed to zero stress. Its lower part is held, and carries three split water molecules. That potential placed the water, and annealed the slab, and r²SCAN+rVV10 then chose among several forms. Here its cell has 63 O, 28 Hf, 31 H, Si, 6 C and N in all, on 1.19 nm², which makes 0.84 of the added species per nm². This is one patch of 1.2 nm² of one glass, whose sites differ from each other and from other patches'.", "definition": "A binding energy is the energy that takes one electron out of that atom's core shell, with the other electrons relaxed and the nuclei held, as in the main line of an X-ray photoelectron spectrum (XPS). It counts from the clean face's vacuum level, with the substrate's own lines held where they are on the clean face, as spectra are aligned in practice. A measured spectrum counts from the sample's Fermi level, and so lies several eV lower, so it's the distances between the lines here, the substrate's included, that compare with one. A shift is this line less the other, so that a positive one is a higher binding energy. Its initial-state part is the change in the depth of the shell's Kohn–Sham level without a hole, and its final-state part is the rest, which is negative where the hole is better screened. Satellites, multiplets and vibrations are left out.", "method": "Plane-wave PAW DFT in VASP 6.6.1, in r²SCAN, HSE06 and PBEsol, all on that one structure, with a cutoff of 450 eV, real-space projectors, Gaussian smearing of 0.05 eV, the Γ point, and the Coulomb kernel cut off across the vacuum. The PAW files are O, Hf_sv_GW, H, Si_GW, C and N_GW. Each energy is the difference of two self-consistent total energies, with and without the hole (ΔSCF). The hole is spherical and has no spin, and the rest of the core is frozen. The runs have no spin. The electron leaves the slab. Our own classical correction turns the thin slab, with a hole in every cell, into a thick solid with one hole. It treats the hole as a charge in a layered dielectric (after Komsa and Pasquarello, Phys. Rev. Lett. 110, 095505, 2013), whose permittivity is the slab's own answer to a field in r²SCAN. With a hole the bands' fillings are held, with few or no empty bands, so VASP's warnings of too few bands and of their order are expected. The energy is minimised until a step gains under 3 meV, or for at most 16 steps (twice, if those still gain over 30), in PBEsol from the ground state's orbitals, and then in each other functional from the last one's. That aims at the state which grows out of the ground state, though where the hole pulls an empty level down, electrons can drift into it. Charges are Bader's, from critic2, and count the hole's own. They're only a rough guide to a shift, since a hole makes its atom's basin swell, and the border between two atoms of one element moves easily. So a species' gain of Bader electrons overstates what the hole draws from the slab, most of all where its atom is bonded to the surface. A bond here is a distance within about 0.4 Å of the sum of two covalent radii.", "scale": "The calculation gives only differences, so each functional is made to match one measured line of each element, which no shift depends on: Si 2p3/2 at 107.1 eV in SiH4 gas (our estimate from the 107.3 eV that Ozaki et al., 2016 give for Si 2p, which we take for the doublet's centre); N 1s at 405.52 eV in NH3 gas (as given by Jana and Herbert, 2023); C 1s at 290.84 eV in CH4 gas (as given by Wang and Chong, 2025); Hf 4f7/2 at 14.2 eV from the Fermi level in hafnium (as given by the X-Ray Data Booklet), with HSE06 made to match r²SCAN on HfCl4 gas instead; O 1s at 539.9 eV in H2O gas (as given by Ozaki et al., 2016). ", "known_errors": "Our lab check was on OH, water and small molecules on oxides, half of them on TiO₂. r²SCAN missed 14 measured shifts between two lines of one element in one sample by 0.30 eV on average, or 11% of their mean size (HSE06 by 0.31 eV and PBEsol by 0.29 eV), and by 1.1 at most, and had the right sign in 14 of the 14 of 0.2 eV or more. It missed 4 distances between lines of unlike elements by 0.34 eV on average, or 0.16% (HSE06 by 0.26 eV and PBEsol by 0.53 eV), and by 0.5 at most. That met our own marks. It had no case like this one, with such a species on this sort of substrate, so these values' errors may be larger. A transition metal's own line in a compound is less sure: r²SCAN missed 6 measured shifts of Ti, Cr, Fe and Co between gases by 0.45 eV on average, or 18% (HSE06 by 0.30 eV). The scale of Hf is set in a metallic crystal, and carries over to other materials less well. On such scales r²SCAN's binding energies of gases were off from measurements by -0.1 to +0.1 eV for Sn, -1.2 to -0.3 eV for Ti, -1.1 to -0.3 eV for Cr, +0.3 to +0.4 eV for Fe and +0.2 to +0.9 eV for Co (at most 0.3%), and no other element was tested. A distance between such a line and another element's has that error too, and shifts between like compounds should be surer. On the molecules by which we chose the PAW files, r²SCAN's shifts differed on average from those of all-electron PySCF, whose whole core relaxes, by 0.18 eV for Si (7%; 6 molecules; 0.11 eV in the final-state part alone), 0.04 eV for N (1%; 8 molecules; 0.02 eV in the final-state part alone), 0.05 eV for C (1%; 10 molecules; 0.03 eV in the final-state part alone), 0.04 eV for Hf (2%; 3 molecules; 0.25 eV in the final-state part alone) and 0.03 eV for O (2%; 8 molecules; 0.05 eV in the final-state part alone). In tests on a few insulators and semiconductors, a line moved by 0.03 eV on average and 0.16 at most with the holes twice as far apart, at the same coverage (21 holes, in PBEsol); by 0.03 eV on average and 0.10 at most with a thicker slab (9 holes, in PBEsol); by 0.01 eV on average and 0.08 at most with a finer k-mesh (15 holes, in PBEsol); by 0.03 eV on average and 0.13 at most with a cutoff of 600 eV and exact projectors (9 holes, in r²SCAN). Between our thin slabs of one compound, the distance of the substrate's own lines from each other varies by up to about 0.4 eV (0.7 in SrTiO₃). No shift of a surface species from a free molecule was checked against measurements, and such a one also has the error of the face's vacuum level. The lines are for this coverage, and include the field of the species in the other cells. In three PBEsol tests outside metals, a quarter of the coverage moved a line by 0.14 to 0.37 eV, or 14 to 27% of the species' change to the vacuum level. A line also depends on its structure: bonds 0.02 Å shorter moved one molecule's Hf 4f by 0.22 eV.", "substrate": {"about": "Its own lines are of a hole on one atom near the clean slab's middle, which is only 6 Å under its outermost atoms, moved by their initial-state shifts to the mean of that element's atoms there.", "binding_energy_eV": {"Hf 4f7/2": {"r²SCAN": 20.53, "HSE06": 20.5, "PBEsol": 20.19}, "O 1s": {"r²SCAN": 534.35, "HSE06": 534.35, "PBEsol": 534.51}}, "standard_deviation_of_those_atoms'_levels_in_r²SCAN_eV": {"Hf": 0.2, "O": 0.3}, "electronic_permittivity_in_the_slab's_middle_in_r²SCAN": 4.4, "change_of_the_vacuum_level_from_the_clean_face's_in_r²SCAN_eV": -0.34}, "lines": [{"line": "Si 2p3/2", "atom": "Si1", "which_is": "Si in SiH3(NiPr2), bonded to 3 H and N", "atoms_like_it_with_itself": 1, "bond_lengths_ang": {"H": [1.48, 1.48, 1.51], "N": [1.71]}, "height_over_the_clean_face's_outermost_heavy_atom_ang": -0.8, "binding_energy_eV": {"r²SCAN": 105.65, "HSE06": 105.72, "PBEsol": 105.51}, "shifts": [{"from": "free SiH3(NiPr2)'s Si bonded to 3 H and N", "eV": {"r²SCAN": -0.76, "HSE06": -0.72, "PBEsol": -0.87}, "initial-state_part_in_r²SCAN_eV": 0.57, "final-state_part_in_r²SCAN_eV": -1.33}], "in_r²SCAN": {"bader_charge_without_and_with_the_hole_e": [2.74, 2.09], "species'_gain_of_bader_electrons_with_the_hole": 0.14, "correction_for_the_hole's_images_already_included_eV": 2.84}}, {"line": "N 1s", "atom": "N2", "which_is": "N in SiH3(NiPr2), bonded to 2 C and Si", "atoms_like_it_with_itself": 1, "bond_lengths_ang": {"C": [1.47, 1.47], "Si": [1.71]}, "height_over_the_clean_face's_outermost_heavy_atom_ang": 0.4, "binding_energy_eV": {"r²SCAN": 402.97, "HSE06": 403.04, "PBEsol": 403.06}, "shifts": [{"from": "free SiH3(NiPr2)'s N bonded to 2 C and Si", "eV": {"r²SCAN": -0.66, "HSE06": -0.63, "PBEsol": -0.75}, "initial-state_part_in_r²SCAN_eV": 0.41, "final-state_part_in_r²SCAN_eV": -1.07}], "in_r²SCAN": {"bader_charge_without_and_with_the_hole_e": [-1.54, -1.33], "species'_gain_of_bader_electrons_with_the_hole": 0.11, "correction_for_the_hole's_images_already_included_eV": 2.99}}, {"line": "C 1s", "atom": "C3", "which_is": "C in SiH3(NiPr2), bonded to H, N and 2 C", "atoms_like_it_with_itself": 2, "bond_lengths_ang": {"H": [1.1], "N": [1.47], "C": [1.53, 1.53]}, "height_over_the_clean_face's_outermost_heavy_atom_ang": 0.0, "binding_energy_eV": {"r²SCAN": 290.55, "HSE06": 290.61, "PBEsol": 290.53}, "shifts": [{"from": "free SiH3(NiPr2)'s C bonded to H, N and 2 C", "eV": {"r²SCAN": -0.81, "HSE06": -0.79, "PBEsol": -0.9}, "initial-state_part_in_r²SCAN_eV": 0.28, "final-state_part_in_r²SCAN_eV": -1.09}], "in_r²SCAN": {"bader_charge_without_and_with_the_hole_e": [0.4, -0.71], "species'_gain_of_bader_electrons_with_the_hole": 0.1, "range_of_the_like_atoms'_initial-state_shifts_from_this_one_eV": [0.0, 0.05], "correction_for_the_hole's_images_already_included_eV": 2.95}}, {"line": "C 1s", "atom": "C4", "which_is": "C in SiH3(NiPr2), bonded to 3 H and C", "atoms_like_it_with_itself": 4, "bond_lengths_ang": {"H": [1.09, 1.09, 1.09], "C": [1.53]}, "height_over_the_clean_face's_outermost_heavy_atom_ang": 2.6, "binding_energy_eV": {"r²SCAN": 289.83, "HSE06": 289.85, "PBEsol": 289.78}, "shifts": [{"from": "free SiH3(NiPr2)'s C bonded to 3 H and C (the one at 290.21 eV in r²SCAN, 1.53 Å from its heavy neighbour)", "eV": {"r²SCAN": -0.39, "HSE06": -0.37, "PBEsol": -0.46}, "initial-state_part_in_r²SCAN_eV": 0.34, "final-state_part_in_r²SCAN_eV": -0.73}], "in_r²SCAN": {"bader_charge_without_and_with_the_hole_e": [0.0, -1.1], "species'_gain_of_bader_electrons_with_the_hole": 0.07, "range_of_the_like_atoms'_initial-state_shifts_from_this_one_eV": [-0.01, 0.21], "correction_for_the_hole's_images_already_included_eV": 3.31}}, {"line": "Hf 4f7/2", "atom": "Hf5", "which_is": "surface Hf bonded to 6 O and H", "atoms_like_it_with_itself": 1, "bond_lengths_ang": {"O": [1.97, 2.06, 2.08, 2.1, 2.2, 2.24], "H": [2.35]}, "height_over_the_clean_face's_outermost_heavy_atom_ang": -3.3, "binding_energy_eV": {"r²SCAN": 20.73, "HSE06": 20.73, "PBEsol": 20.36}, "shifts": [{"from": "the substrate's own line", "eV": {"r²SCAN": 0.2, "HSE06": 0.23, "PBEsol": 0.17}, "initial-state_part_in_r²SCAN_eV": 0.18, "final-state_part_in_r²SCAN_eV": 0.02}], "in_r²SCAN": {"bader_charge_without_and_with_the_hole_e": [2.59, 2.72], "correction_for_the_hole's_images_already_included_eV": 2.53}}], "agreement_of_the_functionals": {"shifts_whose_sign_they_agree_on": 5, "shifts_whose_sign_they_disagree_on": 0, "their_mean_span": "0.11 eV, or 19% of the shifts' mean size"}, "clean_face's_top_atoms'_binding_energies_in_r²SCAN_eV": ["Hf bonded to 6 O, 3.3 Å deep: 20.79", "Hf bonded to 7 O, 3.3 Å deep: 20.74"], "structure": {"about": "In Å, with z along the outward normal. The atoms with lines are numbered, and the rest of the species and the slab's nearest atoms follow.", "cell_ang": [[11.045, 0.0, 0.0], [-0.301, 10.819, 0.0], [0.0, 0.0, 27.0]], "atoms": ["Si1 0.00 0.00 0.00", "N2 -0.12 1.22 1.19", "C3 -0.26 2.62 0.74", "C4 0.69 0.36 3.36", "Hf5 -1.98 -1.54 -2.53", "H -1.34 -0.35 -0.61", "H 0.55 -1.25 0.57", "H 0.82 0.55 -1.10", "C 0.64 3.58 1.51", "C -1.71 3.09 0.74", "C -0.49 0.93 2.58", "C -1.71 0.01 2.67", "H 0.31 3.71 2.54", "H 1.67 3.21 1.54", "H 0.64 4.56 1.02", "H 0.09 2.63 -0.30", "H -2.13 3.04 1.76", "H -2.32 2.49 0.07", "H -1.78 4.14 0.43", "H -0.77 1.88 3.04", "H -1.48 -0.98 2.25", "H -2.55 0.42 2.11", "H -2.02 -0.14 3.70", "H 1.54 1.05 3.32", "H 0.42 0.20 4.41", "H 1.01 -0.59 2.94", "O -2.90 -2.03 -4.20", "O -1.04 0.04 -3.46", "O 0.05 -1.97 -2.31", "O -3.43 -1.86 -1.04", "H 2.81 2.45 -0.09", "O -3.33 0.20 -2.60", "H -4.21 3.54 1.21", "O -1.64 -3.73 -2.86", "H 6.49 1.13 0.81", "O 1.89 3.36 -1.90", "H -3.89 5.49 -0.20", "O 1.08 1.48 -3.53", "H -3.53 -2.80 -0.80", "O 2.73 -0.46 -2.67", "O -3.30 5.99 -0.78", "O -4.02 3.63 -1.86", "Hf 3.01 1.64 -2.56", "O 6.19 1.12 -0.10", "Hf 0.89 -0.62 -3.73", "Hf 0.33 3.47 -3.14", "Hf -2.48 5.02 -2.33", "O 3.49 1.89 -0.47", "O -0.44 5.15 -2.08", "O -5.00 3.85 0.78"]}, "run_times": ["the ground state of a slab in VASP, in PBEsol and then r²SCAN and then HSE06, with its answer to a field (130 atoms): 2,379 s on 16 vCPUs (Intel Xeon).", "a core hole of a slab in VASP, in PBEsol and then r²SCAN and then HSE06, 5 runs (130 atoms): 1,343 to 1,718 s each on 16 vCPUs (AMD EPYC, Intel Xeon)."]}